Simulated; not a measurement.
{"formula": "K3NiO2", "space_group": "P4_2/mnm", "property": "magnetocrystalline anisotropy and orbital moments", "method": {"name": "r²SCAN with spin–orbit coupling, by second variation with a local stand-in for r²SCAN's exchange–correlation kernel in the spins' response", "program": "dft", "known_error": "Our tests hardly cover such a crystal, and so don't give its error."}, "notes": ["These values belong to the calculated collinear order, which may well not be the real one, and another order would have others.", "Orbital moments are means over a site's atoms, within atomic spheres, in second variation, and positive where parallel to the atom's spin.", "None of the insulators with first-row d³ or high-spin d⁵ ions that we set against measurement had a measured anisotropy over 0.3 meV per magnetic atom. Where the calculated one was larger, PBE and r²SCAN have differed by as much as a factor of two or three.", "The finest k-mesh has 512 points, with 142 empty bands and a smearing of 0.05 eV.", "The anisotropy is for 0 K, and includes the dipolar energy. We haven't tested the orbital moments against measurements.", "The remaining notes are on the crystal's structure and ground state.", "r²SCAN can choose the wrong magnetic order, or give one to a crystal that really has none."], "caution": "Some of these results are doubtful; see the notes after them.", "values": {"anisotropy_constant_MJ_per_m3": 0.41, "anisotropy_energy_meV_per_magnetic_atom": 0.32, "easy_axis": "c", "direction_is_clear_of_the_known_error": null, "spin_magnetisation_T": 0.09, "orbital_moments_μB": {"spins along c": {"Ni": 0.042, "O": 0.0}, "spins along a": {"Ni": 0.059, "O": 0.004}}}, "structure": {"cell": {"a": 6.048, "c": 6.901}, "sites": [["K", "2a", 0, 0, 0], ["K", "4d", 0, 0.5, 0.25], ["Ni", "2b", 0, 0, 0.5], ["O", "4f", 0.2951, 0.2951, 0]], "relaxed_in": "r²SCAN", "starting_structure": "a calculated one from the Materials Project"}, "ground_state": {"method": "r²SCAN", "program": "dft", "energy_above_hull_meV_per_atom": 0, "magnetic_order": "ferromagnetic", "kind_of_order_is_decided_in_this_method": false}, "notes_on_the_results": {"notes": ["These values may be far off, even in sign, since it is an insulator whose Ni has 4 of one spin's d orbitals, and 3 of the other's, over 80% full.", "Spin–orbit coupling is added to the collinear state by second variation. In r²SCAN the spin moments within atomic spheres are Ni 0.82, O 0.09 μB. Without spin–orbit coupling, and on a rough k-mesh, the gap is about 0.8 eV.", "The easy axis comes out as c. Spins at right angles to it, along a, cost 0.323 meV per magnetic atom more, so K = 0.41 MJ/m³. In our tests on insulators semilocal functionals have missed by as much as this K, so which direction is easiest is in some doubt.", "In meV per magnetic atom, the energy along a less that along c is made of +0.326 from spin–orbit coupling in second variation and −0.003 from the dipolar fields of every atom's moment, an anion's too (without a sample's shape). Half the change in each element's spin–orbit energy is K −0.001, Ni +0.300, O +0.019. That splits what two elements cause together equally between them, and would add up to the first part if second order were exact.", "The anisotropy field 2|K|/M would be 11.2 T and the hardness 7.78, but no field, magnetic hardness or energy product is given as a value where μ₀M is under 0.2 T.", "The DFT code's own check of how the spins respond is poor here, so second variation may be far off a self-consistent result.", "The remaining notes are on the crystal's structure and ground state.", "The magnetic order is undecided, since the lowest states are too close to rank with confidence.", "The gap depends on the order: in r²SCAN and on the same k-points, another state, with opposed spins and no net moment, has a gap that is 0.09 eV wider.", "Without a U, the gap in r²SCAN of a compound with moments on an open d shell can be several times too narrow."]}, "run_times": {"this_property": ["r²SCAN single point with force-theorem magnetic anisotropy (12 atoms, 64 k-points, spin-polarised): 50 s on 4 vCPUs (AMD EPYC).", "r²SCAN single point with force-theorem magnetic anisotropy (12 atoms, 64 k-points, 512-point k-mesh for the non-self-consistent bands, spin-polarised): 48 s on 16 vCPUs (AMD EPYC).", "pymatgen, Ewald sums of magnetic dipoles: 2 s on 4 vCPUs (AMD EPYC).", "Together these used 16 vCPU-minutes."]}}